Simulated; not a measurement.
{"formula": "SnGe2Si", "space_group": "I-42d", "property": "band gap under pressure", "method": {"name": "r²SCAN, from cells of slightly less and more volume with the shape and atoms relaxed, at 0 K", "program": "dft", "known_error": "In our tests of r²SCAN on nine mostly stiff crystals without moments, the gap's dE/d ln V was on average 1.0 eV from the measured one and its dE/dP 7 meV per GPa, though a soft crystal's error per GPa can be many times that."}, "notes": ["The slopes leave out spin–orbit coupling, which can change them."], "caution": "Some of these results are doubtful; see the notes after them.", "structure": {"cell": {"a": 5.837, "c": 11.575}, "sites": [["Sn", "4a", 0, 0, 0], ["Ge", "8d", 0.2837, 0.25, 0.125], ["Si", "4b", 0, 0, 0.5]], "relaxed_in": "r²SCAN", "starting_structure": "a calculated one from the Alexandria database"}, "values": {"gap_slope_with_pressure_meV_per_GPa": null, "gap_slope_with_log_volume_eV": null, "least_direct_gap_slope_with_log_volume_eV": null, "hydrostatic_bulk_modulus_GPa": 68.3}, "ground_state": {"method": "r²SCAN", "program": "dft", "energy_above_hull_meV_per_atom": 38, "band_gap_eV": 0.67, "band_gap_with_spin_orbit_eV": 0.59, "magnetic_order": "none"}, "notes_on_the_results": {"notes": ["With 2% less and more volume (steps of 0.02 in ln V), and the shape and atoms relaxed, the pressure changes by +1.43 and −1.30 GPa, which is a bulk modulus of 68.3 GPa. Each 1% of volume changes a by 0.34% and c by 0.33%.", "The r²SCAN gap changes by +1 meV when squeezed and by −70 meV when stretched. Those make no single slope. The squeezed side alone gives a dE/d ln V of −0.07 eV and the stretched side −3.52, and neither counts as a result.", "The least direct gap changes by −23 meV when squeezed and by −156 meV when stretched. Those make no single slope. The squeezed side alone gives a dE/d ln V of 1.16 eV and the stretched side −7.81, and neither counts as a result.", "The remaining notes are on the crystal's structure and ground state.", "At its size, the gap in r²SCAN is typically 20 to 40% too narrow, by our tests, and can be under half the real one."]}, "run_times": {"this_property": ["r²SCAN relaxation in a fixed cell, 5 runs (8 atoms, 200 k-points): from 6 s (1 step) to 19 s (3 steps) on 4 vCPUs (AMD EPYC), summing to 64 s.", "r²SCAN single point with band energies, 3 runs (8 atoms, 147 k-points): from 12 s (bands at 38 k-points) to 13 s (bands at 37 k-points) on 4 vCPUs (AMD EPYC), summing to 37 s.", "Together these used 6.7 vCPU-minutes."]}}